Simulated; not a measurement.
{"formula": "LaPdPt2", "space_group": "R-3m", "property": "plasma frequency and Fermi velocity", "method": {"name": "r²SCAN", "program": "The DFT code and BoltzTraP2 26.3.1", "known_error": "In our tests on 28 metals, its plasma frequencies missed the measured ones by 13% in the median and were mostly too high, most of all in the magnets Fe and FeSn, at 1.7 and 2.6 times the measured."}, "notes": ["BoltzTraP2 interpolated the bands from 1794 irreducible k-points. The sums over the Fermi surface are at 300 K, without spin–orbit coupling. The plasma frequency is Drude's, unscreened. All electrons are taken to have one mean free path λ, which isn't calculated. Correlations that make electrons heavier are left out."], "values": {"plasma_frequency_eV": 2.91, "rms_fermi_velocity_1e5_m_per_s": 3.01, "resistivity_times_mean_free_path_1e-16_ohm_m2": 20.2, "lowest_plasma_frequency_eV": 2.21, "highest_plasma_frequency_eV": 3.21, "resistivity_times_mean_free_path_along_best_axis_1e-16_ohm_m2": 17.6, "resistivity_times_mean_free_path_along_worst_axis_1e-16_ohm_m2": 28.7}, "structure": {"cell": {"a": 5.434, "c": 27.156}, "sites": [["La", "3a", 0, 0, 0], ["La", "6c", 0, 0, 0.1384], ["Pd", "3b", 0, 0, 0.5], ["Pd", "6c", 0, 0, 0.333], ["Pt", "18h", 0.1656, 0.8344, 0.2494]], "relaxed_in": "r²SCAN", "starting_structure": "a calculated one from the Alexandria database"}, "ground_state": {"method": "r²SCAN", "program": "dft", "energy_above_hull_meV_per_atom": 3, "magnetic_order": "none"}, "notes_on_the_results": {"notes": ["The plasma frequency is 3.21 eV in the ab plane and 2.21 along c, with a root mean square of 2.91. On their own k-mesh, these sums have 0.69 states per eV and atom at the Fermi level.", "The resistivity times λ is 17.6 × 10⁻¹⁶ Ω m² in the ab plane and 28.7 along c, with a harmonic mean of 20.2."]}, "run_times": {"this_property": ["r²SCAN single point with band energies (12 atoms, 196 k-points, bands at 48 k-points): 29 s on 4 vCPUs (AMD EPYC).", "r²SCAN single point with band energies, 10 runs (12 atoms, 196 k-points): from 13 s (bands at 98 k-points) to 41 s (bands at 320 k-points) on 16 vCPUs (AMD EPYC), summing to 5.2 min.", "BoltzTraP2, band interpolation and Boltzmann transport, 5 runs (12 atoms, 9 bands): from 2 s (48 irreducible k-points) to 24 s (1,794 irreducible k-points) on 4 vCPUs (AMD EPYC), summing to 40 s.", "Together these used 88 vCPU-minutes."]}}